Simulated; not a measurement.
{"formula": "Ca2Al3Ge", "space_group": "R-3m", "property": "Bader charges", "method": {"name": "r²SCAN, with Bader's analysis of the density", "program": "our DFT code", "known_error": "In our tests on over 100 crystals, our DFT code's and VASP's mean charges of an element differed by 0.01 e in the median, and by about 0.3 e at most, in perchlorates, where our DFT code's match a calculation with all the electrons."}, "notes": ["A Bader charge is not an oxidation state: in a salt it's usually smaller, and in an alloy it also counts how the atoms share the space.", "Our own script averages the atoms' charges, and gives any maximum of the density on a bond between two like atoms of a non-metal or metalloid to those atoms.", "Electrons between the atoms, as in an electride, count as an atom's unless the density has a maximum there."], "structure": {"cell": {"a": 5.512, "c": 14.13}, "sites": [["Ca", "6c", 0, 0, 0.3761], ["Al", "9d", 0.5, 0, 0.5], ["Ge", "3a", 0, 0, 0]], "relaxed_in": "r²SCAN", "starting_structure": "a calculated one from the Alexandria database"}, "values": {"mean_charges_e": {"Ca": 1.28, "Al": -0.26, "Ge": -1.78}, "mean_basin_volumes_Å3": {"Ca": 14.4, "Al": 21.5, "Ge": 30.8}}, "ground_state": {"method": "r²SCAN", "program": "our DFT code", "energy_above_hull_meV_per_atom": 53, "magnetic_order": "none"}, "run_times": {"this_property": ["Our DFT code, r²SCAN single point with Bader charges (6 atoms, 9×9×9 k-mesh): 15 s on 4 vCPUs (Intel Xeon)."]}}